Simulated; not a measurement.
{"formula": "Ta5Mo4Co", "space_group": "P4/mmm", "property": "relaxed structure and formation energy", "method": {"name": "r²SCAN", "program": "dft", "known_error": "On magnetic metals in our tests, it missed measured formation enthalpies by 0.08 eV per atom and volumes by 2% on average. Its competing phases and elements may have used one too. Put on one zero, their energies agreed within 0.13 meV per atom in nine of ten, but about one magnetic run in fifty ended in another state."}, "notes": ["A learned potential took the relaxation's first steps, and DFT finished it. No distortion of lower symmetry was looked for, except any that an order of spins or orbitals brings, so the crystal may be unstable against one.", "The values with spin–orbit coupling rest on a further run, with no atom moved and the spins started along c. All the others leave it out.", "The hull is built from a list of measured and predicted phases of these elements, in the same method. Most of those were relaxed by a learned potential and then loosely by DFT, which in a few left the potential's cell as it was.", "In our tests the cohesive energies of 22 transition metals missed by 0.4 eV per atom on average, and a compound carries its elements' errors in proportion.", "The states at the Fermi level are averaged over about 0.1 eV.", "A label such as Ta1 counts that element's sites, in the structure's order.", "The formation energy is relative to bcc Ta, bcc Mo and ferromagnetic fcc Co (lower in r²SCAN than its usual form).", "Our list of phases has no other structure of this formula, so none was compared.", "r²SCAN puts the magnetic metals Cr, Fe and Co too low in energy beside many of their compounds, so one that has been made can seem unstable, most of all where that element is among its competing phases. In our tests, the formation energies of CoSb, Co₂P, Zr₂Co, HfCo₂, FeGe, FeSi and Cr₃Si lay about 0.1 to 0.2 eV per atom above measured ones, but those of Pt's alloys with Cr or Fe (CrPt₃, FePt, FePt₃ and Fe₃Pt) lay about as far below.", "A non-collinear magnetic order, of which none was calculated, may be lower.", "r²SCAN can give a metal moments that are too large, or that the real one lacks, and can choose the wrong order."], "caution": "Some of these results are doubtful; see the notes after them.", "structure": {"cell": {"a": 3.203, "c": 15.828}, "sites": [["Ta", "1a", 0, 0, 0], ["Ta", "2g", 0, 0, 0.2044], ["Ta", "2g", 0, 0, 0.405], ["Mo", "2h", 0.5, 0.5, 0.1017], ["Mo", "2h", 0.5, 0.5, 0.3063], ["Co", "1d", 0.5, 0.5, 0.5]], "relaxed_in": "r²SCAN", "before_relaxation": {"source": "a calculated one from the Alexandria database", "space_group": "P4/mmm", "cell": {"a": 3.217, "c": 15.868}, "sites": [["Ta", "1a", 0, 0, 0], ["Ta", "2g", 0, 0, 0.2049], ["Ta", "2g", 0, 0, 0.4059], ["Mo", "2h", 0.5, 0.5, 0.1021], ["Mo", "2h", 0.5, 0.5, 0.3077], ["Co", "1d", 0.5, 0.5, 0.5]]}}, "values": {"formation_energy_eV_per_atom": -0.181, "energy_above_hull_meV_per_atom": 19, "cohesive_energy_eV_per_atom": 6.88, "band_gap_eV": 0.0, "states_at_fermi_level_per_eV_per_atom": 0.66, "unenhanced_sommerfeld_coefficient_mJ_per_K2_per_mol_of_atoms": 1.56, "density_g_per_cm3": 13.78, "volume_Å3_per_atom": 16.24, "magnetic_order": "ferromagnetic", "kind_of_order_is_decided_in_this_method": false, "net_moment_μB_per_formula_unit": 1.22, "formation_energy_with_spin_orbit_eV_per_atom": -0.19, "band_gap_with_spin_orbit_eV": 0.0, "states_at_fermi_level_with_spin_orbit_per_eV_per_atom": 0.65, "dimensions_of_bonding": 3, "is_polar": false, "nearest_neighbours_Å": {"Ta–Co": 2.72, "Ta–Mo": 2.75}, "neighbours": {"Ta1": "8 Mo at 2.78 Å and 6 Ta (4 at 3.20 and 2 at 3.23 Å)", "Ta2": "8 Mo (4 at 2.78 and 4 at 2.79 Å) and 6 Ta (1 at 3.17, 4 at 3.20 and 1 at 3.23 Å)", "Ta3": "4 Co at 2.72 Å, 4 Mo at 2.75 Å and 6 Ta (1 at 3.01, 1 at 3.17 and 4 at 3.20 Å)", "Mo1": "8 Ta (4 at 2.78 and 4 at 2.79 Å) and 6 Mo (4 at 3.20, 1 at 3.22 and 1 at 3.24 Å)", "Mo2": "8 Ta (4 at 2.75 and 4 at 2.78 Å), 1 Co at 3.07 Å and 5 Mo (4 at 3.20 and 1 at 3.24 Å)", "Co": "8 Ta at 2.72 Å, 2 Mo at 3.07 Å and 4 Co at 3.20 Å"}, "lowest_mixture_of_other_formulas": [{"formula": "TaMo", "space_group": "Pm-3m", "share_of_atoms": 0.8, "formation_energy_eV_per_atom": -0.199, "structure_is_from": "OQMD"}, {"formula": "TaCo", "space_group": "Pm-3m", "share_of_atoms": 0.2, "formation_energy_eV_per_atom": -0.207, "structure_is_from": "the Materials Project"}], "energy_above_that_mixture_meV_per_atom": 19}, "notes_on_the_results": {"notes": ["The relaxed crystal is itself among the listed phases, one from Alexandria.", "The magnetic order is undecided, since the lowest states are too close to rank with confidence."]}, "run_times": {"relaxation_and_ground_state": ["The learned potential PET-OMat, first guess at the structure, which DFT may not use (10 atoms): 13 s on 4 vCPUs (AMD EPYC).", "r²SCAN single point, 12 runs: from 6 s (10 atoms, 50 k-points, spin-polarised) to 1.7 min (40 atoms, 121 k-points, spin-polarised, light settings) on 4 vCPUs, summing to 9.9 min.", "r²SCAN single point (40 atoms, 64 k-points, spin-polarised, light settings): 4 s on one H100 GPU.", "r²SCAN single point (40 atoms, 128 k-points, spin-polarised): 2.4 min on 16 vCPUs (AMD EPYC).", "r²SCAN relaxation (10 atoms, 256 k-points, spin-polarised, 5 steps): 25 s on 4 vCPUs (Intel Xeon 6975P-C).", "r²SCAN relaxation (40 atoms, 56 k-points, spin-polarised, 6 steps): 3.0 min on 16 vCPUs (Intel Xeon).", "r²SCAN relaxation (40 atoms, 128 k-points, spin-polarised, 4 steps): 7 s on one H100 GPU.", "r²SCAN single point with band energies (10 atoms, 512 k-points, bands at 145 k-points, spin-polarised): 1.8 min on 4 vCPUs (Intel Xeon Platinum 8223CL).", "r²SCAN single point with density of states (10 atoms, 162 k-points, 1,296-point k-mesh for the density of states, spin-polarised): 48 s on 4 vCPUs (Intel Xeon Platinum 8488C).", "r²SCAN+SOC single point with density of states (10 atoms, 162 k-points, 1,296-point k-mesh for the density of states): 95 s on 16 vCPUs (AMD EPYC).", "Together these used 2.7 vCPU-hours and 11 s of an H100."]}}